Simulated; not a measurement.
{"formula": "TiPtAl", "space_group": "P6_3/mmc", "property": "phonon-limited electrical resistivity", "method": {"name": "An attempt at harmonic phonons and their coupling to each spin's electrons by linear response in PBEsol, without spin–orbit coupling", "program": "dft", "known_error": "It leaves out magnons and disorder of the spins, and in our tests it gave 0.24 to 0.79 times the measured resistivities of seven magnets that are ordered at 300 K, and Fe's current a polarisation of 21%, against 77% measured in a film (arXiv:2412.20531)."}, "notes": ["It's in PBEsol since we don't run r²SCAN's linear response on magnets.", "The remaining notes are on the crystal's structure and ground state.", "A real form can lie above another if it is made at high pressure or temperature. DFT can also misrank two forms, as r²SCAN puts rutile above anatase, and hcp Co above bcc.", "r²SCAN can give a metal moments that are too large, or that the real one lacks, and can choose the wrong order."], "caution": "The crystal's structure or ground state is in some doubt; see the notes after the results.", "structure": {"cell": {"a": 4.397, "c": 5.488}, "sites": [["Ti", "2a", 0, 0, 0], ["Pt", "2c", "1/3", "2/3", 0.25], ["Al", "2d", "1/3", "2/3", 0.75]], "relaxed_in": "r²SCAN", "starting_structure": "a calculated one from the Materials Project"}, "values": {"resistivity_300K_microohm_cm": null}, "ground_state": {"method": "r²SCAN", "program": "dft", "energy_above_hull_meV_per_atom": 9, "magnetic_order": "antiferromagnetic"}, "notes_on_the_results": {"notes": ["No value is given. PBEsol loses its moments, so the response would be of another state than the ground state's. Either state may be the real one.", "The remaining notes are on the crystal's structure and ground state.", "The crystal lies 9 meV per atom above another structure of this formula, one built by analogy with a form of HfPtAl, in space group P-62c.", "In its magnetic order, a distortion shifts atoms by up to 0.02 Å, which is averaged out in the structure that is given."]}, "run_times": {"this_property": ["PBEsol single point, 2 runs (12 atoms, spin-polarised): 14 s (81 k-points) and 29 s (605 k-points) on 4 vCPUs (AMD EPYC).", "PBEsol relaxation (12 atoms, 324 k-points, 7 steps): 28 s on 4 vCPUs (AMD EPYC).", "PBEsol relaxation (12 atoms, 605 k-points, 5 steps): 8 s on 16 vCPUs (AMD EPYC).", "Together these used 6.9 vCPU-minutes."]}}